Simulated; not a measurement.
{"subject": "Diffusion of one Os adatom on monolayer MoTe₂", "series": ["Adatoms on monolayer MoTe₂, in which the adatom changes", "Os adatoms on free-standing monolayers, in which the monolayer changes"], "substrate": "The cell has Mo₁₆Te₃₂ and one adatom, in 14.16 × 14.16 Å at 60°, and is 19.1 Å high. The sheet is free-standing, with no atom held, and its unstrained r²SCAN+rVV10 lattice constant is 3.540 Å. The clean slab was relaxed in each semilocal method, also from one random shake, which found nothing lower by over 0.02 eV.", "method": {"r²SCAN+rVV10": "Plane-wave PAW in the DFT code, with a cutoff of 570 eV (the middle of a smooth one), 2 × 2 k-points centred on Γ, Gaussian smearing of 0.01 eV extrapolated to zero, and a dipole correction. Spin is collinear, with a free moment. Each site and saddle is converged to 0.03 eV/Å on DFT's own forces, and each saddle's DFT curvature along its path is negative or nearly zero, unless a doubt says otherwise. Forces had an SCF tolerance of 1e-6 eV an atom, which is looser than the default. Each energy had the default, and the program's search for lower electronic states.", "rev-vdW-DF2": "Converged in the same way at its own lattice constant (-0.0%), with a cutoff of 420 eV. Its points began at r²SCAN+rVV10's, and it had no search of its own for other sites or paths.", "PBEsol": "Converged in the same way at its own lattice constant (-1.4%), with a cutoff of 420 eV. Its points began at r²SCAN+rVV10's, and it had no search of its own for other sites or paths.", "HSE06+D3(BJ)": "Single points on r²SCAN+rVV10's structures, at 420 eV, with the search for lower electronic states. D3 has its published weights, under which its coefficients can jump along a path, so the barriers are HSE06's without it. Only each route's highest saddle was repeated.", "search": "The learned potential PET-MAD-S v1.6.0, corrected to this case's 19 r²SCAN+rVV10 points, proposed the structures. From 8 unlike places it found 2 sites and traced 2 paths between sites. Exchange with the surface's atoms isn't covered. Every energy here is DFT's, but which sites a saddle joins, and the stability of each point in other directions, rest on that corrected potential.", "left_out": "The energies have no zero-point or thermal part, and no spin–orbit coupling. The cell is neutral, and the surface has no defects but those named."}, "known_errors": ["Against 87 measured barriers on flat faces, mostly of metals, r²SCAN+rVV10's median error is 26% (0.08 eV), more often too high than too low, which misses our mark of 20%. Between cases that share an adatom or a substrate and differ by over 0.1 eV, it has the right order in 169 of 186 pairs, with a mean error of 47% of the mean difference. The measurements have errors too, and those of different laboratories sometimes differ severalfold. Only 9 of them aren't on metals (Ge(001), Si(001), TiO2(110), graphene), and there the median error is 31% (0.09 eV), or 26% in PBEsol.", "Against 26 measured adsorption energies of metal atoms, nearly all on metals, r²SCAN+rVV10's median error is 26% (0.53 eV; always guessing the measured median gives 15%), and it binds too strongly in 21. That misses our mark of 10%.", "A harder search from other starts, begun on another potential, was made for 10 random cases of this sort. It changed 1 of 8 barriers by over 0.03 eV (+0.03 eV), and 1 more had a value in only one of the searches. Rearranged structures are only met by chance, and it met one over 0.1 eV below the usual search's lowest in none of those cases. In one its lowest site was 0.4 eV (15%) higher.", "In 5 random cases on sheets, a wider cell changed barriers by a mean of 0.01 eV (2% of their mean size) and at most 0.02 eV, and adsorption energies by a mean of 0.03 eV (1% of their mean size) and at most 0.08 eV. In 1 case the larger cell gave no barrier."], "meanings": "An adsorption energy is from the clean slab and the free atom, and is negative where the atom binds. A barrier for hopping is the highest saddle on the lowest route that was found from the adatom's lowest site to a copy of it, less that site's energy. A structure counts as rearranged, and not as a site, if an atom of the slab has left its place, or if the adatom lies over 2 Å below where it would touch the slab from above (by covalent radii).", "doubts": ["Some of these results are doubtful; see the notes after them."], "energies_eV": {"barrier for hopping, in the easiest direction": {"r²SCAN+rVV10": 1.444, "rev-vdW-DF2": 1.393, "PBEsol": 1.528, "HSE06": 1.347}, "adsorption energy": {"r²SCAN+rVV10": -2.854, "rev-vdW-DF2": -3.016, "PBEsol": -3.653, "HSE06+D3(BJ)": -2.884}, "adsorption energy in the rearranged structure": {"r²SCAN+rVV10": -5.209}}, "agreement_between_methods": ["The barrier for hopping spans 0.181 eV among these 4 methods, or 13% of their mean size.", "The adsorption energy spans 0.799 eV among these 4 methods, or 26% of their mean size.", "They agree on the sign of each energy that more than one of them gives."], "rates_per_second": {"about": "At 25, 100, 250 and 400 °C, for crossing one copy of that saddle from the site that its barrier counts from, by transition-state theory with no tunnelling or recrossing. Every method takes r²SCAN+rVV10's prefactors, which treat the adatom alone, on a held slab, as a quantum harmonic oscillator. The prefactors haven't been checked against measurements, and an error of 0.1 eV in a barrier changes a rate 49-fold at 25 °C and 5.6-fold at 400 °C.", "hopping, in the easiest direction": {"prefactor": "7.4e12, 7.3e12, 7.2e12, 7.2e12 (from vibrations of 3.8, 4.4 and 4.4 THz at the site, and 2.5 and 4.1 THz across the saddle)", "r²SCAN+rVV10": "2.9e-12, 2.3e-7, 8.9e-2, 1.1e2", "rev-vdW-DF2": "2.1e-11, 1.1e-6, 2.7e-1, 2.7e2", "PBEsol": "1.1e-13, 1.7e-8, 1.4e-2, 2.6e1", "HSE06": "1.3e-10, 4.7e-6, 7.6e-1, 5.9e2", "fastest_over_slowest": "1.1e3, 2.8e2, 55, 23"}}, "routes_in_r²SCAN+rVV10": {"barrier for hopping, in the easiest direction": "Routes of this height span the whole plane. On the corrected potential one of them has 2 moves, of 2.1 and 2.1 Å, and advances by (-1.8, -3.1) Å."}, "sites_and_saddles_in_r²SCAN+rVV10": {"lowest site": {"place": "the site above Mo", "nearest_neighbours_A": "3 Te at 2.49, 1 Mo at 2.73", "height_over_the_clean_slab's_outermost_atom_A": 1.07, "most_displaced_atom_of_the_slab": "Te, by 0.30 Å", "adatom's_Bader_charge_e": -0.31, "adatom's_Hirshfeld_moment_muB": 1.21, "cell's_moment_muB": 2.0, "highest_filled_and_lowest_empty_level_at_the_sampled_k_points_from_the_vacuum_eV": {"r²SCAN+rVV10": [-4.88, -4.01], "HSE06+D3(BJ)": [-5.07, -3.66]}, "atoms_around_the_adatom_A": "Os 0.00 0.00 0.00; Te 2.00 1.15 -0.93; Te -2.00 1.15 -0.93; Te 0.00 -2.31 -0.93; Mo 0.00 0.00 -2.73; Te 3.56 -2.05 -1.05; Te 0.00 4.11 -1.05; Te -3.56 -2.05 -1.05"}, "saddle of the hop": {"energy_over_the_lowest_site_eV": 1.444, "place": "0.9 Å from a hexagon's centre", "nearest_neighbours_A": "2 Te at 2.51", "height_over_the_clean_slab's_outermost_atom_A": 1.78, "most_displaced_atom_of_the_slab": "Mo, by 0.13 Å", "adatom's_Bader_charge_e": -0.15, "adatom's_Hirshfeld_moment_muB": 1.69, "cell's_moment_muB": 2.0, "highest_filled_and_lowest_empty_level_at_the_sampled_k_points_from_the_vacuum_eV": {"r²SCAN+rVV10": [-4.55, -3.93], "HSE06+D3(BJ)": [-4.78, -3.66]}, "adatom's_rough_share_of_the_motion_along_the_path": 0.96, "atoms_around_the_adatom_A": "Os 0.00 0.00 0.00; Te -0.79 1.50 -1.85; Te 0.91 -1.44 -1.85; Te -2.55 -1.47 -1.76; Te 2.69 1.55 -1.79; Mo 1.01 0.58 -3.70"}, "other site 1": {"energy_over_the_lowest_site_eV": 1.217, "place": "a hexagon's centre", "nearest_neighbours_A": "3 Te at 2.58", "height_over_the_clean_slab's_outermost_atom_A": 1.66, "most_displaced_atom_of_the_slab": "Te, by 0.10 Å", "adatom's_Bader_charge_e": -0.18, "adatom's_Hirshfeld_moment_muB": 1.39, "cell's_moment_muB": 2.0, "highest_filled_and_lowest_empty_level_at_the_sampled_k_points_from_the_vacuum_eV": {"r²SCAN+rVV10": [-4.6, -4.07]}, "atoms_around_the_adatom_A": "Os 0.00 0.00 0.00; Te 1.68 -0.97 -1.69; Te 0.00 1.94 -1.69; Te -1.69 -0.97 -1.69; Mo 1.79 1.04 -3.52; Mo -0.01 -2.07 -3.52; Mo -1.80 1.03 -3.52"}, "rearranged structure": {"energy_over_the_lowest_site_eV": -2.355, "place": "beneath the surface", "nearest_neighbours_A": "3 Mo at 2.52, 6 Te at 2.70", "height_over_the_clean_slab's_outermost_atom_A": -1.79, "most_displaced_atom_of_the_slab": "Mo, by 0.47 Å", "adatom's_Bader_charge_e": -0.45, "adatom's_Hirshfeld_moment_muB": 0.52, "cell's_moment_muB": 2.0, "highest_filled_and_lowest_empty_level_at_the_sampled_k_points_from_the_vacuum_eV": {"r²SCAN+rVV10": [-4.21, -4.03]}, "atoms_around_the_adatom_A": "Os 0.00 0.00 0.00; Mo 2.18 1.26 0.00; Mo -2.18 1.26 0.00; Mo 0.00 -2.52 0.00; Te 1.80 -1.04 -1.72; Te 1.80 -1.04 1.72; Te -1.80 -1.04 -1.72; Te -1.80 -1.04 1.72; Te 0.00 2.08 -1.72; Te 0.00 2.08 1.73; Mo 3.61 -2.09 0.00; Mo 0.00 4.17 0.00; Mo -3.61 -2.09 0.00"}}, "clean_surface": {"band_edges_on_a_Γ_centred_3x3_mesh_from_the_vacuum_eV": {"r²SCAN+rVV10": [-5.07, -3.9], "HSE06+D3(BJ)": [-5.21, -3.7]}, "the_same_at_the_k_points_of_the_adatom's_runs,_which_can_miss_the_edges": {"r²SCAN+rVV10": [-5.17, -3.78], "HSE06+D3(BJ)": [-5.31, -3.57]}}, "free_atom": {"moment_muB": {"r²SCAN+rVV10": 4.0, "rev-vdW-DF2": 4.0, "PBEsol": 4.0, "HSE06+D3(BJ)": 4.0}}, "notes_on_the_results": {"doubts": ["The search met a structure in which the atom has gone beneath the surface, or displaced or reacted with its atoms, and which is 2.35 eV lower in r²SCAN+rVV10. So any barriers are those of a metastable adatom, and the barrier to that structure, which wasn't calculated, may be lower."]}, "run_times": ["r²SCAN+rVV10 scan of a sheet's lattice constant in the DFT code (3 atoms): 17 s on 8 vCPUs (AMD EPYC).", "r²SCAN+rVV10 relaxation of a clean slab (48 atoms): 219 s on 16 vCPUs (AMD EPYC).", "search for sites and paths on the learned potential PET-MAD-S v1.6.0 (49 atoms): 75 s on 8 vCPUs (AMD EPYC).", "r²SCAN+rVV10 single points that steer the search in the DFT code, 4 runs (49 atoms): 23 to 28 s each on one H100.", "search for sites and paths on the learned potential PET-MAD-S v1.6.0, corrected to the DFT points so far, 2 runs (49 atoms): 108 to 114 s each on 8 vCPUs (Intel Xeon).", "r²SCAN+rVV10 points that settle a minimum, and its search for lower states, in the DFT code, 3 runs (49 atoms): 44 to 119 s each on one H100.", "r²SCAN+rVV10 points that settle a saddle, and its search for lower states, in the DFT code (49 atoms): 61 s on one H100.", "r²SCAN+rVV10 single point of a clean slab, with the search for lower states, in the DFT code (48 atoms): 539 s on 16 vCPUs (Intel Xeon 6975P-C).", "r²SCAN+rVV10 states of a free atom in the DFT code (1 atoms): 363 s on 8 vCPUs (AMD EPYC).", "r²SCAN+rVV10 single point of a clean slab, for its band edges, in the DFT code (48 atoms): 10 s on 32 vCPUs (Intel Xeon).", "r²SCAN+rVV10 single points for the adatom's vibrations in the DFT code, 2 runs (49 atoms): 30 to 32 s each on one H100.", "rev-vdW-DF2 scan of a sheet's lattice constant in the DFT code (3 atoms): 22 s on 8 vCPUs (AMD EPYC).", "rev-vdW-DF2 relaxation of a clean slab, 2 runs (48 atoms): 20 to 241 s each on 16 vCPUs (Intel Xeon 6975P-C, Intel Xeon Platinum 8488C).", "rev-vdW-DF2 single point of a clean slab, with the search for lower states, in the DFT code (48 atoms): 79 s on 16 vCPUs (AMD EPYC).", "rev-vdW-DF2 states of a free atom in the DFT code (1 atoms): 43 s on 8 vCPUs (AMD EPYC).", "rev-vdW-DF2 points that settle a minimum, and its search for lower states, in the DFT code (49 atoms): 30 s on one H100.", "rev-vdW-DF2 points that settle a saddle, and its search for lower states, in the DFT code (49 atoms): 37 s on one H100.", "PBEsol scan of a sheet's lattice constant in the DFT code (3 atoms): 17 s on 8 vCPUs (AMD EPYC).", "PBEsol relaxation of a clean slab, 2 runs (48 atoms): 15 to 191 s each on 16 vCPUs (AMD EPYC, Intel Xeon).", "PBEsol single point of a clean slab, with the search for lower states, in the DFT code (48 atoms): 82 s on 16 vCPUs (Intel Xeon).", "PBEsol states of a free atom in the DFT code (1 atoms): 23 s on 8 vCPUs (AMD EPYC).", "PBEsol points that settle a minimum, and its search for lower states, in the DFT code (49 atoms): 35 s on one H100.", "PBEsol points that settle a saddle, and its search for lower states, in the DFT code (49 atoms): 30 s on one H100.", "HSE06+D3(BJ) single point of a clean slab, with the search for lower states, in the DFT code (48 atoms): 46 s on one H100.", "HSE06+D3(BJ) states of a free atom in the DFT code (1 atoms): 183 s on 8 vCPUs (Intel Xeon).", "HSE06+D3(BJ) single point of a clean slab, for its band edges, in the DFT code (48 atoms): 9 s on one H100.", "HSE06+D3(BJ) single points, with the search for lower states, in the DFT code (49 atoms): 147 s on one H100."]}